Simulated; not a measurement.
{"formula": "Ag2ZnSnS4", "space_group": "I-42m", "property": "surface energy and band edges", "of": {"face": "(1 0 1)", "terminations": ["half a plane of Zn, with S at 0.65 Å beneath it as cut", "half a plane of Zn, with S at 0.65 Å beneath it as cut"]}, "method": {"name": "r²SCAN on a slab, with HSE06 for the band edges that are marked so", "program": "dft", "known_error": "In our tests on ten faces, ionisation energies were on average 0.4 eV off in HSE06 and 0.8 in r²SCAN, and up to 1.1 and 1.7 too low (MgO), and seven faces' affinities 0.3 and 0.4 eV off on average, and up to 0.9 and 1.2; the surface energy is untested."}, "notes": ["The band edges are the crystal's own, and leave out the face's states in the gap, which either side may hold.", "The cut leaves half of one plane on each side, and a face that ends in a whole plane can have very different values.", "The cut breaks 5.5 Ag–S (2.55 Å) and 5.5 Zn–S (2.35 Å) bonds per nm², for the two new faces together.", "The slab's two sides end in the same planes, but their atoms may lie differently, so its energy and stress are their means, and any pair of numbers has one for each.", "The slab is bare and stoichiometric. A learned potential (PET-OMat) chose its cut and starting positions, from which r²SCAN relaxed it, with its middle held. A reconstruction may have been missed.", "The values leave out spin–orbit coupling.", "The remaining notes are on the crystal's structure and ground state.", "A real form can lie above another if it is made at high pressure or temperature. DFT can also misrank two forms, as r²SCAN puts rutile above anatase, and hcp Co above bcc.", "r²SCAN puts Cu's and Ag's filled d levels too high, so such a compound's gap is typically 0.6 to 1.1 eV too narrow, and can close."], "caution": "Some of these results are doubtful; see the notes after them.", "structure": {"cell": {"a": 5.48, "c": 12.211}, "sites": [["Ag", "4d", 0, 0.5, 0.25], ["Zn", "2a", 0, 0, 0], ["Sn", "2b", 0, 0, 0.5], ["S", "8i", 0.2443, 0.2443, 0.1145]], "relaxed_in": "r²SCAN", "starting_structure": "a calculated one from the Materials Project", "slab": {"atoms": 80, "thickness_A": 25.0, "surface_cell": {"a": 7.23, "b": 10.6, "gamma": 106.9}}}, "values": {"mean_surface_energy_J_per_m2": 0.47, "ionisation_energy_eV": [5.71, 6.06], "electron_affinity_eV": [5.03, 5.39], "ionisation_energy_hse06_eV": [6.15, 6.51], "electron_affinity_hse06_eV": [4.8, 5.17], "filled_surface_states_above_valence_top_eV": 0.13, "mean_tensile_surface_stress_averaged_over_directions_N_per_m": -0.2, "outer_atoms_move_out_from_slab_middle_A": [{"Zn": -1.16}, {"Zn": -1.98}]}, "ground_state": {"method": "r²SCAN", "program": "dft", "energy_above_hull_meV_per_atom": 20, "magnetic_order": "none"}, "notes_on_the_results": {"notes": ["Relaxing forms new Zn–S bonds of 2.37 Å in place of severed ones.", "It moves Zn atoms by up to 2.3 Å, so the values are of a face that has rearranged, and may no longer end as it was cut.", "Another cut of this face gives 0.54 J/m².", "Another cut of this face gives 0.57 J/m², as the mean of its two sides.", "The remaining notes are on the crystal's structure and ground state.", "The crystal lies 20 meV per atom above another structure of this formula, one from Alexandria in space group I-4."]}, "run_times": {"this_property": ["The learned potential PET-OMat, first guess at the structure, which DFT may not use (8 atoms): 8 s on 4 vCPUs (Intel Xeon).", "The learned potential PET-OMat, screening and relaxations of candidate slabs, 3 runs (at most 128 atoms): from 31 s (1 face) to 3.1 min (13 faces) on 16 vCPUs (Intel Xeon), summing to 4.3 min.", "r²SCAN relaxation in a fixed cell, 10 runs (cell with vacuum): from 76 s (24 atoms, 20 k-points, 7 steps) to 1.8 h (80 atoms, 12 k-points, 28 steps) on 16 vCPUs (AMD EPYC), summing to 2.7 h.", "r²SCAN single point, 14 runs: from 26 s (48 atoms, 6 k-points, cell with vacuum) to 6.0 min (80 atoms, 12 k-points, cell with vacuum) on 16 vCPUs (AMD EPYC), summing to 26 min.", "r²SCAN single point, 9 runs: from 9 s (8 atoms, 6×6×6 k-mesh) to 1.8 min (24 atoms, 16 k-points, cell with vacuum) on 4 vCPUs, summing to 5.3 min.", "r²SCAN single point (80 atoms, 48 k-points, cell with vacuum): 5.7 min on 32 vCPUs (AMD EPYC).", "r²SCAN single point with band energies, 5 runs (cell with vacuum): from 2.5 min (32 atoms, 36 k-points, bands at 28 k-points) to 20 min (80 atoms, 12 k-points, bands at 17 k-points) on 16 vCPUs, summing to 42 min.", "r²SCAN single point with band energies, 2 runs (8 atoms, bands at 1 k-point): 5 s (75 k-points) and 7 s (147 k-points) on 4 vCPUs (AMD EPYC).", "HSE06 single point with band energies (8 atoms, 75 k-points, bands at 1 k-point): 45 s on 16 vCPUs (Intel Xeon).", "HSE06 single point, 5 runs (cell with vacuum): from 3.8 min (24 atoms, 9 k-points) to 4.0 h (48 atoms, 6 k-points) on 16 vCPUs, summing to 4.9 h.", "Together these used 144 vCPU-hours.", "These runs were for 5 cuts of its faces together."]}}